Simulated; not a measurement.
{"formula": "LiPdGaF6", "space_group": "P-31c", "property": "surface energy and band edges", "of": {"face": "(1 0 -1 0)", "termination": "LiF2 (out of LiGaF4), with GaF2 (out of LiGaF4) at 1.33 Å and Pd2F4 at 2.83 Å beneath it as cut"}, "method": {"name": "r²SCAN on a slab, with HSE06 for the band edges that are marked so", "program": "dft", "known_error": "Magnets with a gap are untested, and on ten faces of other crystals ionisation energies were on average 0.8 eV too low in r²SCAN and 0.4 eV off in HSE06, and up to 1.7 and 1.1 too low."}, "notes": ["The slab was started in the crystal's magnetic order, and no other was tried at the face.", "The band edges are the crystal's own, and leave out the face's states in the gap.", "The moments are sizes, for each element's outermost atoms, however deep those lie. Each is within a sphere whose radius is about 0.4 of its atom's shortest bond, so a change in that bond at the face changes the value by that alone.", "The cut isn't flat, but goes round some atoms.", "The cut breaks 8.6 Li–F (1.99 Å) and 8.6 Pd–F (2.19 Å) bonds per nm², for the two new faces together.", "The slab's atoms weren't shaken in DFT, so any distortion that orders the orbitals at the face may have been missed. In our tests with a U on six faces whose ions have a choice of orbitals, shaking lowered two surface energies, by 12 and 23%.", "The slab is bare and stoichiometric. A learned potential (PET-OMat) chose its cut and starting positions, from which r²SCAN relaxed it, with its middle held. A reconstruction may have been missed.", "The remaining notes are on the crystal's structure and ground state.", "r²SCAN can choose the wrong magnetic order, or give one to a crystal that really has none."], "caution": "The crystal's structure or ground state is in some doubt; see the notes after the results.", "values": {"surface_energy_J_per_m2": 0.63, "ionisation_energy_eV": 8.07, "electron_affinity_eV": 5.5, "ionisation_energy_hse06_eV": 9.21, "electron_affinity_hse06_eV": 4.83, "gap_at_face_eV": 1.6, "filled_surface_states_above_valence_top_eV": 0.26, "empty_surface_states_below_conduction_bottom_eV": 0.72, "tensile_surface_stress_averaged_over_directions_N_per_m": 0.2, "outer_atoms_move_out_from_slab_middle_A": {"F": -0.07, "Li": -0.21}, "moment_within_spheres_of_topmost_atoms_μB": {"Pd": 1.4}, "their_moment_within_spheres_in_the_crystal_μB": {"Pd": 1.47}}, "structure": {"cell": {"a": 5.056, "c": 9.228}, "sites": [["Li", "2c", "1/3", "2/3", 0.25], ["Pd", "2b", 0, 0, 0], ["Ga", "2d", "2/3", "1/3", 0.25], ["F", "12i", 0.0149, 0.3622, 0.6364]], "relaxed_in": "r²SCAN", "starting_structure": "a calculated one from the Materials Project", "slab": {"atoms": 90, "thickness_A": 21.9, "surface_cell": {"a": 5.06, "b": 9.23, "gamma": 90.0}}}, "ground_state": {"method": "r²SCAN", "program": "dft", "energy_above_hull_meV_per_atom": 0, "magnetic_order": "antiferromagnetic"}, "notes_on_the_results": {"notes": ["Another cut of this face gives 0.77 J/m².", "The remaining notes are on the crystal's structure and ground state.", "Without a U, the gap in r²SCAN of a compound with moments on an open d shell can be several times too narrow."]}, "run_times": {"this_property": ["The learned potential PET-OMat, first guess at the structure, which DFT may not use (18 atoms): 9 s on 4 vCPUs (Intel Xeon).", "The learned potential PET-OMat, screening and relaxations of candidate slabs, 4 runs: from 88 s (at most 96 atoms, 1 face) to 7.8 min (at most 96 atoms, 11 faces) on 16 vCPUs (AMD EPYC), summing to 15 min.", "r²SCAN relaxation in a fixed cell, 8 runs (spin-polarised, cell with vacuum): from 38 s (54 atoms, 8 k-points, 4 steps) to 3.2 min (108 atoms, 10 k-points, 5 steps) on 16 vCPUs, summing to 12 min.", "r²SCAN single point, 14 runs (spin-polarised): from 19 s (54 atoms, 6 k-points, cell with vacuum) to 3.1 min (108 atoms, 18 k-points, cell with vacuum) on 16 vCPUs (AMD EPYC), summing to 14 min.", "r²SCAN single point (18 atoms, 72 k-points, spin-polarised): 28 s on 4 vCPUs (Intel Xeon).", "r²SCAN single point with band energies, 4 runs (spin-polarised, cell with vacuum): from 99 s (90 atoms, 12 k-points, bands at 22 k-points) to 4.1 min (108 atoms, 18 k-points, bands at 22 k-points) on 16 vCPUs (AMD EPYC), summing to 12 min.", "r²SCAN single point with band energies (18 atoms, 48 k-points, bands at 1 k-point, spin-polarised): 12 s on 4 vCPUs (Intel Xeon).", "HSE06 single point with band energies (18 atoms, 48 k-points, bands at 3 k-points, spin-polarised): 68 s on 16 vCPUs (AMD EPYC).", "HSE06 single point, 4 runs (spin-polarised, cell with vacuum): from 2.7 min (54 atoms, 6 k-points) to 11 min (72 atoms, 8 k-points) on 16 vCPUs (AMD EPYC), summing to 21 min.", "Together these used 20 vCPU-hours.", "These runs were for 4 cuts of its faces together."]}}